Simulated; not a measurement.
{"material": "amorphous Ta₅₃Si₂₅Sr₂₂ oxide", "family": "amorphous high-κ oxides", "design": {"base": "Ta", "second": "Sr", "second_percent": 22, "third": "Si", "third_percent": 25, "fourth": null, "fourth_percent": 0, "nitrogen": 0}, "nominal_atomic_percent": {"O": 67.16, "Si": 8.21, "Sr": 7.22, "Ta": 17.41}, "method": "One cell of this glass, which learned potentials quenched from the melt and DFT then relaxed. One cell's values scatter about the glass's. Springs kept the hot anions from pairing. So fast a quench leaves more disorder than a real glass has, and the composition may really crystallise or unmix. VASP then calculated the cells in r²SCAN+rVV10 at one k-point, without spin. A cell counts as relaxed if no force is over 0.15 eV/Å. A learned potential proposes how the ions follow a strain or a field, and directions in which it slides are pinned. That can leave one cell's modulus a fifth too high. The moduli are Voigt's averages, an upper bound. Neighbours are counted within 1.32 times the cation's usual distance to its three nearest anions, and their means are over the cations. The mean bond length averages each kind of bond's median. The formation energy is from the elements' crystals and molecules, whose runs had their own cutoff and k-meshes, with no correction. The electrons' responses are plain r²SCAN's. The spectrum is of independent electrons on a finer mesh, with the empty bands raised by HSE06's shift. Tauc's line is fitted where α is 30,000 to 200,000 per cm, and no gap is given where it ends well below the cells' lowest transitions. The index is at 633 nm, from ε∞ in a finite field, with that spectrum's dispersion.", "check_against_measurements": {"summary": "Against measurements on dense films and bulk glasses of oxides and oxynitrides, this method's mean error, and its root-mean-square error in a change, were: density 1% low and 5% (45 cases); Young's modulus 18% low and 21% (29 cases); index 1% high and 3% (34 cases); dielectric constant κ 3% low and 37% (76 cases); Tauc gap 13% low and 23% (31 cases, and 1 with no value). Over amorphous materials of all sorts, they were 1% high and 2% for 50 bond lengths, and 1% high and 13% for 53 coordination numbers. No formation energy or thermal conductivity was compared.", "properties": {"density": {"bar": "met", "least_change_taken_as_resolved": "12%"}, "Young's modulus": {"bar": "missed, with an error in a change of 21% (23% among films), against a bar of 11% and 64% for predicting no change", "least_change_taken_as_resolved": "26%"}, "refractive index": {"bar": "missed, with an error in a change of 4.1% among films, against a bar of 3.5% and 19% for predicting no change", "least_change_taken_as_resolved": "7%"}, "dielectric constant κ": {"bar": "missed, with an error in a change of 37% (45% among films), against a bar of 15% and 90% for predicting no change", "least_change_taken_as_resolved": "57%"}, "Tauc gap": {"bar": "missed, with an error in a change of 23%, against a bar of 9% and 39% for predicting no change", "least_change_taken_as_resolved": "26%"}, "mean bond length": {"bar": "missed, with an error in a change of 2.7% among films, against a bar of 2% and 22% for predicting no change", "least_change_taken_as_resolved": "4%"}, "mean coordination number": {"bar": "missed, with an error in a change of 13% (15% among films), against a bar of 10% and 69% for predicting no change", "least_change_taken_as_resolved": "17%"}}}, "atoms_in_the_cell": {"O": 68, "Si": 8, "Sr": 7, "Ta": 18}, "density_g_per_cm3": 6.217, "youngs_modulus_gpa": 86.149, "mean_coordination": 5.697, "mean_bond_length_angstrom": 2.08, "formation_energy_ev_per_atom": -3.102, "static_dielectric_constant": 13.852, "refractive_index": 1.924, "tauc_gap_ev": 4.938, "bulk_modulus_gpa": 68.578, "shear_modulus_gpa": 33.375, "electronic_dielectric_constant": 3.582, "hse06_gap_between_levels_at_gamma_ev": 4.771, "failures": [], "structure_from_the_learned_potential": {"cubic_cell_side_angstrom": 11.187, "positions_angstrom": {"O": [[9.295, 0.641, 10.911], [4.277, 0.044, 10.438], [2.979, 5.157, 3.638], [10.841, 8.525, 9.695], [4.504, 4.387, 8.648], [8.774, 9.266, 0.769], [1.669, 4.219, 8.818], [0.075, 6.113, 2.863], [6.211, 9.71, 5.113], [0.592, 3.507, 0.815], [0.559, 6.393, 11.026], [0.53, 9.979, 4.163], [0.973, 1.088, 2.464], [10.288, 0.804, 4.859], [8.433, 3.179, 5.195], [3.044, 6.538, 9.744], [6.612, 9.5, 7.747], [10.868, 3.144, 4.341], [8.591, 9.591, 9.315], [6.227, 0.736, 6.972], [2.564, 4.808, 6.24], [4.229, 8.087, 4.46], [9.253, 3.09, 7.821], [2.658, 3.092, 2.135], [6.094, 7.352, 2.528], [9.928, 8.662, 3.004], [7.323, 1.986, 2.759], [2.473, 2.734, 4.721], [6.798, 0.327, 0.7], [2.546, 10.003, 8.42], [7.697, 0.871, 5.048], [9.19, 3.186, 10.547], [5.282, 5.696, 5.078], [7.125, 2.466, 8.773], [1.847, 7.282, 4.872], [1.095, 6.886, 7.889], [1.843, 1.426, 0.06], [7.446, 9.344, 2.785], [5.302, 9.233, 1.313], [4.764, 10.752, 3.071], [7.892, 4.956, 9.026], [7.764, 5.584, 6.349], [3.773, 6.88, 7.022], [3.192, 0.156, 6.143], [8.707, 0.48, 7.353], [7.312, 7.227, 8.387], [9.535, 2.658, 2.062], [4.889, 4.749, 1.132], [7.714, 6.539, 0.572], [9.192, 9.753, 5.54], [2.097, 9.013, 10.664], [0.012, 10.143, 0.887], [4.825, 3.298, 3.714], [6.136, 3.17, 6.196], [7.075, 4.566, 3.21], [10.676, 7.406, 5.588], [0.009, 4.953, 6.386], [6.99, 3.115, 0.435], [0.292, 10.446, 6.694], [4.858, 1.849, 1.538], [9.151, 0.182, 2.506], [1.574, 8.439, 2.492], [9.749, 6.482, 7.878], [0.856, 2.02, 6.881], [6.404, 8.478, 10.347], [2.473, 1.238, 8.842], [2.826, 10.659, 1.265], [0.364, 11.086, 9.572]], "Si": [[8.229, 6.032, 7.83], [3.226, 3.561, 3.573], [8.957, 9.774, 2.361], [10.657, 10.496, 5.314], [8.391, 3.398, 9.177], [11.031, 6.49, 6.873], [7.28, 8.734, 9.008], [1.419, 2.266, 1.409]], "Sr": [[9.855, 5.049, 1.088], [4.331, 9.198, 6.886], [2.281, 5.498, 1.256], [0.26, 2.499, 9.581], [5.099, 1.152, 4.82], [4.818, 1.953, 8.759], [5.765, 5.755, 10.237]], "Ta": [[2.963, 5.302, 8.206], [0.265, 7.657, 3.768], [8.259, 1.717, 0.921], [10.097, 10.135, 10.392], [1.236, 10.317, 2.24], [9.155, 1.948, 3.854], [5.908, 3.491, 1.99], [4.972, 0.026, 1.1], [1.259, 7.525, 9.804], [7.789, 2.07, 6.836], [0.904, 3.435, 5.679], [2.35, 10.916, 10.31], [7.05, 8.175, 1.019], [1.819, 0.233, 7.325], [5.5, 8.975, 3.41], [3.407, 6.353, 5.227], [6.73, 4.584, 5.086], [7.575, 10.479, 6.288]]}}, "structure_relaxed_by_dft": {"cubic_cell_side_angstrom": 11.145, "positions_angstrom": {"O": [[9.303, 0.674, 10.826], [4.267, 11.104, 10.424], [2.94, 5.1, 3.642], [10.812, 8.496, 9.613], [4.46, 4.295, 8.675], [8.756, 9.246, 0.756], [1.597, 4.228, 8.803], [0.095, 6.058, 2.87], [6.158, 9.666, 5.136], [0.585, 3.509, 0.796], [0.565, 6.377, 10.973], [0.484, 9.937, 4.182], [0.903, 1.092, 2.473], [10.222, 0.809, 4.894], [8.436, 3.203, 5.12], [3.07, 6.515, 9.697], [6.487, 9.573, 7.795], [10.879, 3.106, 4.295], [8.544, 9.585, 9.271], [6.18, 0.792, 6.947], [2.592, 4.726, 6.227], [4.194, 8.038, 4.451], [9.227, 3.158, 7.743], [2.636, 3.046, 2.127], [6.136, 7.314, 2.579], [9.898, 8.603, 2.971], [7.314, 1.984, 2.701], [2.515, 2.655, 4.727], [6.8, 0.303, 0.684], [2.504, 9.882, 8.427], [7.644, 0.905, 5.03], [9.146, 3.235, 10.477], [5.286, 5.673, 4.981], [7.119, 2.477, 8.705], [1.834, 7.223, 4.9], [1.13, 6.864, 7.83], [1.808, 1.4, 0.074], [7.428, 9.342, 2.787], [5.268, 9.146, 1.337], [4.791, 10.738, 3.078], [7.8, 4.986, 8.936], [7.788, 5.659, 6.258], [3.814, 6.779, 7.005], [3.097, 0.066, 6.118], [8.673, 0.512, 7.341], [7.297, 7.291, 8.277], [9.518, 2.661, 2.007], [4.846, 4.758, 1.113], [7.682, 6.517, 0.546], [9.088, 9.718, 5.528], [2.11, 8.95, 10.692], [0.052, 10.117, 0.851], [4.817, 3.256, 3.65], [6.154, 3.233, 6.137], [7.084, 4.566, 3.117], [10.606, 7.389, 5.58], [0.036, 4.93, 6.332], [6.931, 3.089, 0.363], [0.221, 10.357, 6.726], [4.832, 1.85, 1.45], [9.169, 0.184, 2.502], [1.581, 8.408, 2.516], [9.749, 6.429, 7.886], [0.852, 1.983, 6.886], [6.359, 8.442, 10.323], [2.505, 1.183, 8.834], [2.824, 10.639, 1.322], [0.379, 11.046, 9.49]], "Si": [[8.206, 6.07, 7.767], [3.214, 3.508, 3.556], [8.941, 9.742, 2.357], [10.563, 10.445, 5.337], [8.354, 3.447, 9.102], [11.007, 6.458, 6.847], [7.213, 8.754, 8.984], [1.376, 2.254, 1.411]], "Sr": [[9.814, 5.061, 1.088], [4.261, 9.12, 6.882], [2.278, 5.464, 1.237], [0.235, 2.476, 9.548], [4.968, 1.167, 4.876], [4.846, 1.887, 8.853], [5.703, 5.769, 10.182]], "Ta": [[2.951, 5.239, 8.18], [0.271, 7.609, 3.776], [8.233, 1.728, 0.863], [10.071, 10.092, 10.332], [1.216, 10.285, 2.274], [9.155, 1.937, 3.798], [5.889, 3.489, 1.946], [4.97, 0.011, 1.121], [1.284, 7.503, 9.754], [7.783, 2.109, 6.766], [0.931, 3.391, 5.671], [2.334, 10.849, 10.322], [7.038, 8.151, 1.035], [1.761, 0.177, 7.35], [5.494, 8.932, 3.427], [3.419, 6.298, 5.199], [6.784, 4.614, 5.011], [7.499, 10.482, 6.311]]}}, "run_times": ["melt and quench on the learned potential PET-MAD-S 1.6 (with VASP's single points, to correct its pressure), 6 runs (101 to 104 atoms): 6,668 to 9,608 s each on 4 vCPUs (AMD EPYC, Intel Xeon).", "r²SCAN+rVV10 relaxation in VASP, 6 runs (101 to 104 atoms): 601 to 1,865 s each on 16 vCPUs (AMD EPYC, Intel Xeon).", "r²SCAN response to a field in VASP, 4 runs (101 to 104 atoms): 1,218 to 4,539 s each on 16 vCPUs (AMD EPYC, Intel Xeon).", "r²SCAN+rVV10 force constants in VASP, 4 runs (101 to 104 atoms): 576 to 825 s each on 16 vCPUs (AMD EPYC).", "r²SCAN+rVV10 elastic constants in VASP, 6 runs (101 to 104 atoms): 961 to 1,936 s each on 16 vCPUs (AMD EPYC, Intel Xeon).", "HSE06 levels in VASP, 4 runs (101 to 104 atoms): 282 to 322 s each on 16 vCPUs (AMD EPYC, Intel Xeon).", "r²SCAN optical spectrum in VASP, 4 runs (101 to 104 atoms): 757 to 1,254 s each on 16 vCPUs (AMD EPYC).", "r²SCAN response to a field in VASP (again, by damped steps, as the Born charges had missed their sum rule) (104 atoms): 2,985 s on 16 vCPUs (AMD EPYC)."]}